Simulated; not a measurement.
{"property": "adsorption energy", "adsorbate": "SiMe3(OEt)", "adsorbate_name": "ethoxytrimethylsilane", "adsorbate_formula": "C5H14OSi", "surface": "bare β-Mo₂N(001)", "series": ["Adsorption of trimethylsilyl compounds, Me3SiX, on bare β-Mo₂N(001), changing the group X"], "definition": "The energy of the slab with one adsorbate, less those of the relaxed clean slab and the free adsorbate, so that a negative one means binding. It has no zero-point, thermal or spin–orbit term.", "method": "Plane-wave PAW DFT, with a dipole correction and Gaussian smearing of 0.2 eV, extrapolated to none. r²SCAN+rVV10 relaxed the slabs at a cutoff of 570 eV with a shifted 2×2 mesh, and their energies are single points with a Γ-centred 3×3 mesh. rev-vdW-DF2 and vdW-DF2 each relaxed the lowest structure and its references again, with no search of its own (so a looser form may be lower in it) and with the slab scaled to its own lattice, at 510 eV (570 for vdW-DF2). The free adsorbate is in a box, at Γ with 0.01 eV of smearing, relaxed from a conformer that the learned potential OrbMol chose. The DFT code's cutoffs are the middle of a smooth edge, and its single points have its search for lower electronic states. The slab's runs have no spin, though r²SCAN+rVV10 would lower the clean one's free energy at this smearing by 0.04 eV by making it magnetic, which is probably an artefact.", "slab": "The slab was cut from the bulk crystal, with 4 atomic layers. The lowest 2 are held at the bulk's places. The best arrangements from annealing with the learned potential PET-MAD-S were at most 0.01 eV lower in DFT. Its cell has 64 Mo and 32 N, and one adsorbate on one side, which is 0.69 per nm².", "search": "The learned potential PET-MAD with D3 and another learned potential proposed poses from 240 starts and 48 further moves. DFT took a few steps in 10 trials, and went on to relax 4. The search was for the whole molecule, and didn't look for its reactions, whose products may lie much lower. Starts were put in contact, so a barrier may lie between the gas and a structure here.", "known_errors": "Against 5 measured energies of small molecules on RuO₂, IrO₂ and TiN, r²SCAN+rVV10 failed our check. It missed them by 0.47 eV on average (41% of their mean), mostly binding too strongly. The other methods' errors in the energies were 31% in rev-vdW-DF2, 17% in vdW-DF2 and 36% in RPBE. None of those adsorbates had Si. Against the RPA on its own structures, on Cu, Ru, Mo and TiN, r²SCAN+rVV10 bound molecules more strongly by 0.42 eV on average (44%, in 38 cases), and atoms and radicals by 0.45 eV (12%, in 17). rev-vdW-DF2 did so by 21% and 13%. In 70 random cases, two searches that were at least as thorough as this one differed by over 0.05 eV in five (by up to 1.2 eV, or about 50%), and in a sixth only one of them found a minimum with the molecule whole. So a lower structure is missed in a few per cent or more. In 25 cases, 1.3 to 2 times the area moved the energy by 0.02 eV on average (1%), and 0.19 at most. On ten metallic faces two more held layers moved CO's and O's energies by 0.06 eV on average (2%), and by 0.13 at most.", "notes": ["The energies here count from a higher, metastable form."], "adsorption_energy_eV": {"r²SCAN+rVV10": -1.35, "rev-vdW-DF2": -1.13, "vdW-DF2": -0.84}, "agreement": "The 3 functionals agree on the sign. They span 0.51 eV, or 38% of r²SCAN+rVV10's value.", "log10_of_the_desorption_rate_per_s": {"about": "Only an estimate, which takes the binding energy for the barrier. Its prefactor of 1e16 per second is assumed, and could be off by two or three powers of ten. Each 0.1 eV of error in the energy is about another, and r²SCAN+rVV10 mostly binds too strongly, so the true rate is probably higher, and may lie outside the range. A reaction may come first.", "150 °C": {"r²SCAN+rVV10": 0, "range_over_the_functionals": [0, 6]}, "300 °C": {"r²SCAN+rVV10": 4, "range_over_the_functionals": [4, 9]}}, "in_r²SCAN+rVV10": {"geometry": {"about": "A bond here is a distance within 0.4 Å of the sum of two covalent radii, or 0.3 Å with H.", "binding": "Its O is bonded to 1 Mo of the surface.", "bonds_to_the_surface": {"adsorbate O (which had bonds to 1 C and 1 Si) to surface Mo (which had 3 N among its neighbours)": {"ang": [2.34], "bond_index_ICOBI": [0.24]}}, "height_of_its_lowest_O_over_the_outermost_Mo_and_N_ang": 2.24, "its_most_changed_bonds_free_and_adsorbed_ang": {"Si–O": [[1.654, 1.701]], "C–O": [[1.419, 1.452]], "C–H": [[1.092, 1.108], [1.092, 1.104], [1.092, 1.096], [1.091, 1.093]]}, "angles_free_and_adsorbed_deg": {"at its bonded O": [[123.1], [115.7]]}, "largest_move_in_the_slab_but_for_H_ang": {"N": 0.08}, "shortest_distance_to_its_periodic_images_ang": 5.95}, "parts_of_the_energy_eV": {"straining_the_slab": 0.11, "straining_the_adsorbate": 0.18, "between_its_periodic_images_without_the_slab": 0.0, "joining_the_two_in_those_shapes": -1.64}, "rVV10's_term_within_the_whole_eV": -0.66, "bader_charges_e": {"net_on_the_adsorbate's_atoms": -0.11, "at_its_closest_bonds_before_and_after": {"adsorbate O (which had bonds to 1 C and 1 Si)": [-1.42, -1.4], "surface Mo (which had 3 N among its neighbours)": [0.94, 1.06]}}, "dipole_of_the_free_adsorbate_debye": 0.93, "work_function_clean_and_covered_eV": [3.79, 2.93], "d_band_centre_of_the_clean_site_from_the_fermi_level_eV": {"Mo": -0.35}, "structure": {"about": "In Å, from the slab's nearest atom, with z along the outward normal.", "cell_ang": [[12.014, 0.0, 0.0], [0.0, 12.014, 0.0], [0.0, 0.0, 30.0]], "adsorbate": ["Si 1.88 -0.61 3.47", "C 2.05 0.15 5.16", "H 1.26 -0.27 5.80", "H 3.00 -0.06 5.65", "H 1.90 1.23 5.14", "C 2.05 -2.46 3.60", "H 3.04 -2.75 3.96", "H 1.89 -2.95 2.63", "H 1.32 -2.86 4.30", "C 0.27 -0.03 2.76", "H 0.44 0.90 2.20", "H -0.21 -0.80 2.13", "H -0.47 0.21 3.53", "C 4.72 1.50 3.54", "C 4.43 0.10 3.06", "O 3.11 -0.01 2.46", "H 4.60 2.21 2.72", "H 4.07 1.79 4.36", "H 5.76 1.55 3.89", "H 5.15 -0.22 2.29", "H 4.51 -0.63 3.87"], "nearest_atoms_of_the_slab": ["Mo 0.00 0.00 0.00", "Mo 3.03 0.01 0.12", "Mo 6.04 0.01 -0.04", "N 4.53 1.53 0.29", "N 1.52 -1.53 0.31", "N -1.51 1.52 0.35", "Mo 3.01 -3.02 -0.03", "Mo 0.02 3.03 0.06", "Mo -0.02 -3.05 0.06", "Mo 6.05 3.03 0.06", "Mo 3.02 3.03 -0.04", "N 7.52 -1.50 0.37", "Mo -3.02 0.01 0.06", "Mo 6.01 -2.99 0.07", "N 4.52 -4.51 0.37"]}}, "as_the_other_functionals_relaxed_it": {"rev-vdW-DF2": {"lattice_longer_by_percent": 0.3, "bond_from_its_O_to_Mo_ang": 2.35}, "vdW-DF2": {"lattice_longer_by_percent": 2.9, "bond_from_its_O_to_Mo_ang": 2.52}}, "orbital_levels_from_the_vacuum_eV": {"about": "An empty level within 1.2 eV of the vacuum is left out.", "r²SCAN+rVV10": {"free_adsorbate": {"highest_filled": -6.39}}}, "runs_below": "They are those on the slab with its adsorbate, and any that ran out of memory. The references' had like inputs, and are left out with their warnings. The first steps were stopped after six on purpose, which the DFT code can call a failure.", "run_times": ["run in the DFT code that needed more memory, 2 runs: 29 to 402 s each on 8 vCPUs (AMD EPYC).", "relaxations with a learned potential, and not DFT (117 atoms): 53 s on one shared H100.", "search for poses with the learned potential PET-MAD-S 1.6.0 and D3 (117 atoms): 1,196 s on 16 vCPUs (Intel Xeon).", "r²SCAN+rVV10 first steps from several poses in the DFT code, 3 runs (117 atoms): 834 to 1,939 s each on 8 vCPUs (AMD EPYC, Intel Xeon).", "r²SCAN+rVV10 relaxation, 4 runs (117 atoms): 189 to 1,517 s each on 8 vCPUs (AMD EPYC, Intel Xeon).", "r²SCAN+rVV10 single point, 3 runs (117 atoms): 514 to 1,592 s each on 16 vCPUs (AMD EPYC, Intel Xeon).", "rev-vdW-DF2 relaxation (117 atoms): 457 s on 8 vCPUs (Intel Xeon).", "rev-vdW-DF2 single point (117 atoms): 284 s on 16 vCPUs (Intel Xeon).", "vdW-DF2 relaxation (117 atoms): 841 s on 16 vCPUs (Intel Xeon).", "vdW-DF2 single point (117 atoms): 126 s on 16 vCPUs (AMD EPYC)."]}